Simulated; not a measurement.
{"formula": "GaPO4", "space_group": "P3_121", "property": "point defect", "of": {"defect": "interstitial H"}, "method": {"name": "HSE06 supercell at one k-point, with the atoms held where r²SCAN left them after a search in PBEsol, and corrected for its size", "program": "VASP 6.6.1, with our DFT code for the band gap and the permittivities, and pydefect 0.10.1 for the correction", "known_error": "Hydrogen's levels were 0.09 eV from measured ones on average in eight semiconductors, though in wide gaps it came out deep where a shallow state is also seen."}, "notes": ["Charges from +1 to −1 were calculated, in a supercell of 72 atoms whose images lie 9.8 Å apart. There, at one mean-value k-point, away from Γ, VASP relaxed twelve defect structures with PBEsol, and then, with r²SCAN, the best at each charge that the defect held. A relaxation stops, often at its first step in the second functional, once it is predicted to gain under 4 meV more in the first or 8 meV in the second, and that gain is counted. One that runs out of steps may have up to 50 meV left. The size correction (after Kumagai and Oba) uses a static permittivity of 5.5 to 5.6 by axis.", "Only its likeliest places were calculated, so a lower one may have been missed. Only the nearest neighbours are listed, so longer bonds may be left out.", "The remaining notes are on the crystal's structure and ground state.", "The gap in r²SCAN is typically 20 to 30% too narrow, by our tests."], "caution": "Some of these results are doubtful; see the notes after them.", "values": {"host_band_gap_eV": 6.68, "stable_charges": [1, -1], "transition_levels": [{"charges": "+1/-1", "above_valence_band_eV": 4.59, "below_conduction_band_eV": 2.1}]}, "structure": {"cell": {"a": 4.904, "c": 11.082}, "sites": [["Ga", "3a", 0.4561, 0, "1/3"], ["P", "3b", 0.4559, 0, "5/6"], ["O", "6c", 0.0886, 0.6808, 0.2746], ["O", "6c", 0.1343, 0.7259, 0.7951]], "relaxed_in": "r²SCAN", "starting_structure": "a measured one from the Crystallography Open Database"}, "ground_state": {"method": "r²SCAN", "program": "our DFT code", "energy_above_hull_meV_per_atom": 0, "magnetic_order": "none"}, "notes_on_the_results": {"notes": ["VASP then ran HSE06 on three of the defect's structures and on the perfect cell, with the atoms held. Those are the states that were stable in r²SCAN or might become so, and the hybrid hasn't tested any other charge. The valence-band top is the perfect cell's highest level, moved by r²SCAN's step from its k-point to the true top, and the gap of 6.7 eV is HSE06's by our DFT code.", "As the Fermi level rises through the gap, the defect's charge goes from +1 to −1. (+1/−1) lies 4.59 eV above the valence-band top and 2.10 eV below the conduction-band bottom. It takes more than one electron at once (negative U), and there the charge 0 lies 1.22 eV higher.", "Counting from the valence-band top, the study from r²SCAN's energies, in the same gap, has (+1/−1) at 4.45 eV.", "At a charge of +1, it has 1 O at 1.04 Å. At a charge of −1, it has 1 Ga at 1.53 Å, and one O atom has moved 1.1 Å away from it.", "HSE06 often makes so wide a gap too narrow, by a few tenths of an eV or, in the widest, by over 2 eV, so levels may lie further from one edge or both than is given, and one just inside the true gap may be missed."]}, "run_times": {"this_property": ["Our DFT code, r²SCAN single point (18 atoms, 50 k-points): 16 s on 4 vCPUs (Intel Xeon).", "Our DFT code, HSE06 single point with band energies (18 atoms, 36 k-points, bands at 1 k-point): 44 s on 16 vCPUs (AMD EPYC).", "Our DFT code, r²SCAN single point with band energies (18 atoms, 108 k-points, bands at 4 k-points): 16 s on 4 vCPUs (AMD EPYC).", "Our DFT code, r²SCAN DFPT Γ-point phonons, permittivity and Born charges with their ground state (18 atoms, 50 k-points, further k-points of its own for the field's response): 2.3 min on 4 vCPUs (Intel Xeon Platinum 8259CL).", "pydefect, finite-size charge corrections, 14 runs: 2 to 4 s each on 4 vCPUs, summing to 39 s.", "Its runs, timed or not, include those on the perfect crystal, and the semilocal search for the defect's structures."]}}